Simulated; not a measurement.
{"formula": "Ba5Ge3", "space_group": "P4/ncc", "property": "Bader charges", "method": {"name": "r²SCAN, with Bader's analysis of the density", "program": "our DFT code", "known_error": "In our tests on over 100 crystals, our DFT code's and VASP's mean charges of an element differed by 0.01 e in the median, and by about 0.3 e at most, in perchlorates, where our DFT code's match a calculation with all the electrons."}, "notes": ["Sites are numbered by element in the order of the structure's list, and are given only where an element's atoms differ by 0.05 e or more.", "A Bader charge is not an oxidation state: in a salt it's usually smaller, and in an alloy it also counts how the atoms share the space.", "Our own script averages the atoms' charges, and gives any maximum of the density on a bond between two like atoms of a non-metal or metalloid to those atoms.", "Electrons between the atoms, as in an electride, count as an atom's unless the density has a maximum there."], "structure": {"origin_choice": 2, "cell": {"a": 8.597, "c": 16.545}, "sites": [["Ba", "4c", 0.25, 0.25, 0.2126], ["Ba", "16g", 0.0505, 0.5843, 0.1111], ["Ge", "4c", 0.25, 0.25, 0.0068], ["Ge", "8f", 0.1425, 0.8575, 0.25]], "relaxed_in": "r²SCAN", "starting_structure": "a measured one from the Crystallography Open Database"}, "values": {"mean_charges_e": {"Ba": 1.09, "Ge": -1.81}, "charges_of_unlike_sites_e": {"Ge1": -2.2, "Ge2": -1.62}, "mean_basin_volumes_Å3": {"Ba": 33.8, "Ge": 45.5}}, "ground_state": {"method": "r²SCAN", "program": "our DFT code", "energy_above_hull_meV_per_atom": 14, "magnetic_order": "none"}, "run_times": {"this_property": ["Our DFT code, r²SCAN single point with Bader charges (32 atoms, 72 k-points): 49 s on 16 vCPUs (AMD EPYC)."]}}